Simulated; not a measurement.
{"formula": "BaAlNbO5", "space_group": "C2/c", "property": "point defect", "of": {"defect": "F on O's site", "site": ["O", "8f", 0.204, 0.4281, 0.8987]}, "method": {"name": "HSE06 supercell at one k-point, with the atoms held where r²SCAN left them after a search in PBEsol, and corrected for its size", "program": "VASP 6.6.1, with our DFT code for the band gap and the permittivities, and pydefect 0.10.1 for the correction"}, "notes": ["Charges from +1 to −1 were calculated, in a supercell of 80 atoms whose images lie 10.6 Å apart. There, at one mean-value k-point, away from Γ, VASP relaxed twelve defect structures with PBEsol, and then, with r²SCAN, the best at each charge that the defect held. A relaxation stops, often at its first step in the second functional, once it is predicted to gain under 4 meV more in the first or 8 meV in the second, and that gain is counted. One that runs out of steps may have up to 50 meV left. The size correction (after Kumagai and Oba) uses a static permittivity of 13 to 146 by axis. Of three sites it is on the one that is lowest at a charge of +1, by 0.24 and 0.44 eV in PBEsol. Its other charges were started only there, and on another site its levels may differ.", "Only the nearest neighbours are listed, so longer bonds may be left out.", "In such a compound of Nb, HSE06's gap may be too wide as well as too narrow, and the levels' depths err with it.", "The remaining notes are on the crystal's structure and ground state.", "In a wide-gap oxide of Ti, V, Nb, Ta, Mo or W, the gap in r²SCAN is typically 0 to 15% below the measured edge of absorption, by our tests."], "caution": "Some of these results are doubtful; see the notes after them.", "structure": {"cell": {"a": 7.042, "b": 9.358, "c": 7.524, "beta": 114.39}, "sites": [["Ba", "4e", 0, 0.3321, 0.25], ["Al", "4e", 0, 0.6898, 0.25], ["Nb", "4a", 0, 0, 0], ["O", "4e", 0, 0.0556, 0.25], ["O", "8f", 0.0856, 0.1989, 0.605], ["O", "8f", 0.204, 0.4281, 0.8987]], "relaxed_in": "r²SCAN", "starting_structure": "a guess, made by putting other elements into a known structure and scaling its cell"}, "values": {"host_band_gap_eV": 4.48, "stable_charges": [1, 0], "further_charges_may_be_stable": true, "transition_levels": [{"charges": "+1/0", "above_valence_band_eV": 4.02, "below_conduction_band_eV": 0.46}]}, "ground_state": {"method": "r²SCAN", "program": "our DFT code", "energy_above_hull_meV_per_atom": 56, "magnetic_order": "none"}, "notes_on_the_results": {"notes": ["VASP then ran HSE06 on two of the defect's structures and on the perfect cell, with the atoms held. Those are the states that were stable in r²SCAN or might become so, and the hybrid hasn't tested any other charge. The valence-band top is the perfect cell's highest level, moved by r²SCAN's step from its k-point to the true top, and the gap of 4.5 eV is HSE06's by our DFT code.", "As the Fermi level rises through the gap, the defect's charge goes from +1 to 0. (+1/0) lies 4.02 eV above the valence-band top and 0.46 eV below the conduction-band bottom. No negative state was found to be stable in the gap (but no starting structure put a second electron into the first one's distortion).", "Counting from the valence-band top, the study from r²SCAN's energies, in the same gap, has (+1/0) at 3.76 eV. That study's energy at a charge of 0 isn't plain r²SCAN's, whose self-interaction tends to spread a carrier. The trapped electron's energy is taken from its orbital, as calculated in the same structure without that carrier.", "At a charge of +1, it has 1 Al at 1.78 Å, 1 Nb at 2.58 Å and 1 Ba at 2.71 Å, where O had 1 Al at 1.79 Å, 1 Nb at 2.02 Å and 1 Ba at 2.65 Å, and lies 0.3 Å off the site. At a charge of 0, with one unpaired electron and 85% of the atoms' spin on one Nb, it has 1 Al at 1.78 Å, 1 Nb at 2.52 Å and 1 Ba at 2.72 Å, where O had 1 Al at 1.79 Å, 1 Nb at 2.02 Å and 1 Ba at 2.65 Å, and lies 0.3 Å off the site.", "With self-interaction taken out, the study in r²SCAN traps an electron 0.72 eV from the conduction-band bottom, at a charge of 0. Methods can differ by half an eV or more on such a carrier, even on one structure.", "At a charge of −1 the extra electrons spread widely from each of the search's usual starting structures that settled in PBEsol, whose conduction band lies too low. So four distorted starting structures were relaxed again at a k-point where that band lies 0.07 eV higher. None gave a settled structure with those electrons localised in the gap. A DX centre isn't ruled out."], "on_the_method": {"known_error": "Twenty donors' levels were 0.13 eV from measured ones on average, but the eight deeper than 0.1 eV were 0.3 off and the worst 1.2."}}, "run_times": {"this_property": ["Our DFT code, r²SCAN single point (16 atoms, 45 k-points): 12 s on 4 vCPUs (Intel Xeon).", "Our DFT code, HSE06 single point with band energies (16 atoms, 24 k-points, bands at 5 k-points): 64 s on 16 vCPUs (Intel Xeon).", "Our DFT code, r²SCAN single point with band energies (16 atoms, 84 k-points, bands at 4 k-points): 24 s on 4 vCPUs (Intel Xeon).", "Our DFT code, r²SCAN DFPT Γ-point phonons, permittivity and Born charges with their ground state (16 atoms, 45 k-points, further k-points of its own for the field's response): 67 s on 16 vCPUs (Intel Xeon).", "Our DFT code, r²SCAN DFPT Γ-point phonons with their ground state (16 atoms, 160 k-points): 63 s on 16 vCPUs (Intel Xeon).", "pydefect, finite-size charge corrections, 15 runs: 2 to 4 s each on 4 vCPUs (AMD EPYC), summing to 41 s.", "Its runs, timed or not, include those on the perfect crystal, and the semilocal search for the defect's structures."]}}